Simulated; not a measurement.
{"formula": "Np2BrCl8", "space_group": "C2/m", "property": "relaxed structure and formation energy", "method": {"name": "r²SCAN+rVV10", "program": "dft", "known_error": "On compounds of Pa to Cm in our tests, with or without rVV10, it missed over 50 measured formation enthalpies by 0.07 to 0.08 eV per atom and 147 volumes by 2.2% on average."}, "notes": ["A learned potential took the relaxation's first steps, and DFT finished it. No distortion of lower symmetry was looked for, except any that an order of spins or orbitals brings, so the crystal may be unstable against one.", "The hull is built from a list of measured and predicted phases of these elements, in the same method. Most of those were relaxed by a learned potential and then loosely by DFT, which in a few left the potential's cell as it was.", "In our tests the cohesive energies of Th to Cm missed by up to 1 eV per atom.", "The states at the Fermi level are averaged over about 0.1 eV.", "A label such as Cl1 counts that element's sites, in the structure's order.", "The formation energy is relative to α-Np, solid Br₂ and Cl₂ molecules.", "A partly filled 5f shell has several states in r²SCAN, and a calculation can end in one that is up to 0.1 eV per atom above the lowest, with another gap and another ranking of the magnetic orders.", "The moments on neptunium are the spins alone, without the orbital moment, which opposes the spin and is usually as large or larger. The real moments on neptunium, and their order, may be quite different, or they may vanish.", "Neptunium has no stable isotope, so this crystal is radioactive.", "r²SCAN+rVV10 can give a metal moments that are too large, or that the real one lacks, and can choose the wrong order."], "caution": "Some of these results are doubtful; see the notes after them.", "structure": {"cell": {"a": 14.289, "b": 8.312, "c": 6.996, "beta": 121.44}, "sites": [["Np", "4i", 0.209, 0, 0.0198], ["Br", "2a", 0, 0, 0], ["Cl", "4i", 0.13, 0, 0.6127], ["Cl", "4i", 0.3067, 0, 0.4328], ["Cl", "8j", 0.132, 0.309, 0.9539]], "relaxed_in": "r²SCAN+rVV10", "before_relaxation": {"source": "a calculated one from the Alexandria database", "space_group": "C2/m", "cell": {"a": 14.554, "b": 8.349, "c": 7.969, "beta": 112.3}, "sites": [["Np", "4i", 0.1997, 0, 0.0011], ["Br", "2a", 0, 0, 0], ["Cl", "4i", 0.1311, 0, 0.6672], ["Cl", "4i", 0.2689, 0, 0.3352], ["Cl", "8j", 0.1462, 0.3121, 0.9989]]}}, "values": {"formation_energy_eV_per_atom": -1.875, "energy_above_hull_meV_per_atom": 113, "cohesive_energy_eV_per_atom": 3.86, "band_gap_eV": 0.0, "states_at_fermi_level_per_eV_per_atom": 0.33, "unenhanced_sommerfeld_coefficient_mJ_per_K2_per_mol_of_atoms": 0.78, "density_g_per_cm3": 3.92, "volume_Å3_per_atom": 32.23, "magnetic_order": "ferromagnetic", "kind_of_order_is_decided_in_this_method": false, "net_moment_μB_per_formula_unit": 5.0, "formation_energy_with_spin_orbit_eV_per_atom": -1.882, "band_gap_with_spin_orbit_eV": 0.0, "states_at_fermi_level_with_spin_orbit_per_eV_per_atom": null, "dimensions_of_bonding": 2, "is_polar": false, "nearest_neighbours_Å": {"Np–Cl": 2.46, "Np–Br": 2.92}, "neighbours": {"Np": "6 Cl at 2.46 to 2.74 Å and 1 Br at 2.92 Å [NpCl₆Br pentagonal bipyramid]", "Br": "2 Np at 2.92 Å (180° apart)", "Cl1": "1 Np at 2.46 Å", "Cl2": "1 Np at 2.47 Å", "Cl3": "2 Np at 2.70 and 2.74 Å (107° apart)"}, "lowest_mixture_of_other_formulas": [{"formula": "NpCl4", "space_group": "I4_1/a", "share_of_atoms": 0.909, "formation_energy_eV_per_atom": -2.186, "structure_is_by_analogy": true}, {"formula": "Br2", "share_of_atoms": 0.091}], "energy_above_that_mixture_meV_per_atom": 113}, "notes_on_the_results": {"notes": ["The values with spin–orbit coupling rest on a further run, with no atom moved and the spins started along c. All the others leave it out. With Pa to Cm we haven't tested the coupling's effect on the formation energy against measurement, and it can differ much between functionals and between programs. The states vary steeply with energy near the Fermi level, so their average can be far from the density at that level itself.", "The crystal's relaxation moved far from the starting structure.", "Through its 1 Br and 6 Cl, Np shares edges with 2 Np, and a corner with 1 Np.", "The strongest bonds, judged by their lengths, form layers, and the shortest contact between those is Cl–Cl at 3.19 Å.", "The NpCl₄ in the mixture lies 5 meV per atom below a measured form, which is in space group I4_1/amd (COD 4031207).", "Another structure of this formula, one from Alexandria in space group C2/m too, is level with the crystal, and has nearly the same volume.", "The magnetic order is undecided, since the lowest states are too close to rank with confidence.", "Any gap is under 0.05 eV. Its Fermi level lies above a gap of about 0.3 eV, with 1 electron between them for every 11 atoms, and below a gap of about 0.3 eV, with 1 hole between them for every 11 atoms. r²SCAN puts the filled 5f levels of neptunium too high and the empty ones too low, which can close a gap, and then makes its magnetic order unreliable. Such salts are usually insulators, so the real crystal may well have a gap."]}, "run_times": {"relaxation_and_ground_state": ["The learned potential PET-OMat, first guess at the structure, which DFT may not use (11 atoms): 13 s on 4 vCPUs (Intel Xeon).", "r²SCAN+rVV10 single point, 2 runs (11 atoms): 47 s (75 k-points, light settings) and 3.3 min (24 k-points, spin-polarised) on 4 vCPUs (Intel Xeon).", "r²SCAN+rVV10 single point, 24 runs (spin-polarised, light settings): from 26 s (11 atoms, 80 k-points) to 2.3 min (44 atoms, 20 k-points) on 16 vCPUs, summing to 23 min.", "r²SCAN+rVV10 relaxation, 5 runs (spin-polarised): from 96 s (11 atoms, 252 k-points, 2 steps) to 11 min (11 atoms, 48 k-points, 29 steps) on 16 vCPUs, summing to 23 min.", "r²SCAN+rVV10 single point with band energies, 2 runs (11 atoms, 256 k-points, spin-polarised): 2.5 min (bands at 10 k-points) and 3.8 min (bands at 172 k-points) on 16 vCPUs (Intel Xeon).", "r²SCAN+rVV10 single point with density of states (11 atoms, 60 k-points, 480-point k-mesh for the density of states, spin-polarised): 52 s on 16 vCPUs (AMD EPYC).", "r²SCAN+rVV10+SOC single point with density of states (11 atoms, 60 k-points, 480-point k-mesh for the density of states): 12 min on 16 vCPUs (Intel Xeon).", "Together these used 18 vCPU-hours."]}}